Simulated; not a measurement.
{"formula": "ScRhSb", "space_group": "Pnma", "property": "plasma frequency and Fermi velocity", "method": {"name": "r²SCAN", "program": "The DFT code and BoltzTraP2 26.3.1", "known_error": "In our tests on 28 metals, its plasma frequencies missed the measured ones by 13% in the median and were mostly too high, most of all in the magnets Fe and FeSn, at 1.7 and 2.6 times the measured."}, "notes": ["BoltzTraP2 interpolated the bands from 1078 irreducible k-points. The sums over the Fermi surface are at 300 K, without spin–orbit coupling. The plasma frequency is Drude's, unscreened. All electrons are taken to have one mean free path λ, which isn't calculated. Correlations that make electrons heavier are left out."], "structure": {"cell": {"a": 6.776, "b": 4.417, "c": 7.7}, "sites": [["Sc", "4c", 0.0042, 0.25, 0.2069], ["Rh", "4c", 0.3093, 0.25, 0.9189], ["Sb", "4c", 0.2085, 0.25, 0.5939]], "relaxed_in": "r²SCAN", "starting_structure": "a guess, made by putting other elements into a known structure and scaling its cell"}, "values": {"plasma_frequency_eV": 3.37, "rms_fermi_velocity_1e5_m_per_s": 4.44, "resistivity_times_mean_free_path_1e-16_ohm_m2": 20.0, "lowest_plasma_frequency_eV": 2.54, "highest_plasma_frequency_eV": 4.23, "resistivity_times_mean_free_path_along_best_axis_1e-16_ohm_m2": 12.6, "resistivity_times_mean_free_path_along_worst_axis_1e-16_ohm_m2": 38.7}, "ground_state": {"method": "r²SCAN", "program": "dft", "energy_above_hull_meV_per_atom": 61, "magnetic_order": "none"}, "notes_on_the_results": {"notes": ["The plasma frequency is 4.23 eV along b, 3.12 along a and 2.54 along c, with a root mean square of 3.37. On their own k-mesh, these sums have 0.42 states per eV and atom at the Fermi level.", "The resistivity times λ is 12.6 × 10⁻¹⁶ Ω m² along b, 22.4 along a and 38.7 along c, with a harmonic mean of 20.0.", "The remaining notes are on the crystal's structure and ground state.", "The crystal lies 61 meV per atom above another structure of this formula, one from OQMD in space group F-43m."]}, "run_times": {"this_property": ["r²SCAN single point with band energies, 7 runs (12 atoms, 210 k-points): from 8 s (bands at 69 k-points) to 30 s (bands at 1,078 k-points) on 16 vCPUs (AMD EPYC), summing to 2.4 min.", "BoltzTraP2, band interpolation and Boltzmann transport, 4 runs (12 atoms, 6 bands): from 3 s (69 irreducible k-points) to 10 s (1,078 irreducible k-points) on 4 vCPUs (AMD EPYC), summing to 20 s.", "Together these used 39 vCPU-minutes."]}}